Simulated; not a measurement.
{"material": "amorphous SiO₂/largely crystalline HfO₂ with an oxide layer of 50% V and 50% Y", "family": "dipole layers between amorphous silica and largely crystalline hafnia", "design": {"dopant": "V", "codopant": "Y", "share": 50}, "added_cations_1e14_per_cm2": {"V": 3.63, "Y": 3.63}, "method": "Learned potentials made this structure. NEP89 quenched the two films, and PET-MAD relaxed them, and then, with every mass set to 25 u, melted the middle of the stack at 5000 K, held it at 3200 K for 4.5 ps, cooled it to 1400 K in 9 ps and then to 100 K, and relaxed it. r²SCAN at 500 eV (PAW, Γ point, dipole correction) then relaxed it for up to 12 steps, towards 0.12 eV/Å. Atoms tagged 0 stayed where the potentials put them, and those tagged 2 moved as one body. The undoped stacks' and crystalline oxides' values were calculated beforehand in the DFT code, with the same PAW files. A threshold shift is the vacuum step of a blank, which is the same stack with a layer of HfO₂, less this stack's.", "check_against_measurements": "This method missed its check: for six elements, differences between mean shifts were 0.32 V off, where 0.25 was allowed and predicting no change gives 0.44. That supports a large change's direction, and not its size. The other quantities are unchecked. No measured shift was compared for V. Measured with Y alone, in other stacks: −0.14 V for 0.1 nm of its oxide, and −0.22 V for 0.7 nm (Zheng et al., IEEE Transactions on Electron Devices, 2022).", "limits": "There is no silicon channel, gate metal or fixed charge, and the layer was put at the interface by hand. The potentials have no explicit long-range electrostatics. PET-MAD's energies favour large dipoles more than r²SCAN's do, so it probably exaggerates differences between layers. The slab's free faces can set its gap. The melt's height is fixed by an assumed volume for each oxide, which the added thickness mostly repeats.", "note": "This is one small glass. Its step scatters from glass to glass by 0.6 to 1.2 V, depending on the layer, so only the mean of many is a prediction. A state's shares are as the DFT code divides it among the atoms, and another division would give other shares.", "zero_of_the_shifts": "The blank only adds HfO₂ to HfO₂, which should shift nothing, yet its vacuum step lies 0.26 ± 0.05 V from that of the stack with no layer, for an unknown cause. So the zero of these shifts is unsure by about that much, and those from the blank were mostly more negative than the measured ones. This layer's mean shift is negative from the blank and positive from the stack with no layer, so the calculation doesn't show which way it moves a threshold.", "threshold_shift_of_all_cells_V": {"mean": -0.261, "standard_error": 0.068, "cells": 127, "mean_from_the_stack_with_no_layer": 0.007}, "r2SCAN": {"vacuum_step_hafnia_less_silica_eV": -0.658, "slab_gap_eV": 1.669, "highest_filled_state_shares": {"O": 0.95, "Si": 0.0, "Hf": 0.05, "Y": 0.0, "V": 0.0}, "lowest_empty_state_shares": {"O": 0.25, "Si": 0.0, "Hf": 0.03, "Y": 0.0, "V": 0.71}, "threshold_shift_V": -0.397, "largest_force_left_eV_per_angstrom": 0.271, "dopants": {"V": {"effective_coordination_number": 3.91, "oxygen_bond_angstrom": 1.706, "share_of_its_oxygens_on_Si": 0.19, "share_of_its_oxygens_on_Hf": 0.75}, "Y": {"effective_coordination_number": 4.62, "oxygen_bond_angstrom": 2.216, "share_of_its_oxygens_on_Si": 0.29, "share_of_its_oxygens_on_Hf": 0.76}}, "Si_O_Si_bridges": 43, "oxygens_on_one_Si": 10, "O_O_bonds": 0}, "structure_from_the_learned_potentials": {"cell_angstrom": [10.5, 10.5, 30.0], "elements": "O Si O O O Si Si Si Si O O Si O O Si O O Si O O O Si O O O O O Si Si Si O O O O O Si O Si O Si O O O Si Si O O O Si Si O O Si O Si O O O O O O Si O O Si O O O O O O Si Hf O O Hf O Hf O Hf O O Hf O Hf O O O O O Hf Hf Hf O O Hf O O O Hf O Hf O Hf O O O O Hf Hf Hf Hf O Hf O O O Hf O O O O O Hf O Hf O O O O Hf O O O O Hf O O O O O Hf O O Y O O O O V O O Y V Y V Y O O O V O O O O O O O", "tags": "000101101000011110101101111000110100010111000001100111101000011001010111222211211122221111112221221122221111221112222112212122111112211121222211111111111111111111111111", "positions_angstrom": [[9.705, 2.914, 5.435], [5.353, 4.503, 6.846], [2.316, 9.972, 5.96], [6.202, 3.552, 10.631], [0.91, 6.389, 7.776], [5.185, 2.709, 13.708], [6.169, 9.181, 11.231], [0.956, 6.766, 6.176], [0.349, 6.955, 11.218], [6.154, 0.969, 8.041], [7.594, 1.298, 5.873], [10.492, 2.656, 8.586], [0.578, 3.699, 7.49], [9.378, 6.77, 10.481], [4.692, 3.033, 10.818], [1.464, 7.354, 10.096], [1.901, 10.26, 10.584], [9.18, 1.547, 6.212], [5.347, 10.078, 10.192], [6.654, 5.392, 6.467], [8.134, 1.644, 11.769], [0.95, 8.491, 13.775], [1.204, 1.643, 8.963], [0.741, 10.177, 13.88], [0.483, 4.59, 14.67], [4.626, 2.241, 12.221], [8.294, 4.104, 14.852], [7.882, 5.614, 7.472], [3.874, 9.891, 6.496], [2.011, 6.292, 8.961], [1.127, 5.663, 11.919], [6.653, 6.164, 10.256], [5.508, 2.968, 6.329], [2.123, 3.453, 12.5], [10.183, 0.298, 5.862], [0.75, 9.684, 6.425], [4.953, 0.424, 5.794], [7.912, 7.144, 9.812], [9.308, 1.839, 7.81], [2.175, 4.571, 11.275], [9.848, 0.3, 10.136], [3.803, 4.393, 10.997], [0.666, 5.363, 5.353], [6.073, 1.426, 6.476], [3.725, 6.947, 6.659], [9.153, 5.271, 6.628], [5.13, 4.514, 8.467], [1.858, 4.816, 9.664], [9.614, 1.657, 11.057], [10.303, 4.247, 6.169], [4.221, 5.457, 6.201], [9.807, 2.975, 10.049], [0.841, 0.104, 9.426], [0.192, 1.692, 12.224], [6.359, 4.729, 9.56], [3.804, 10.355, 8.061], [6.486, 1.749, 13.948], [2.442, 7.147, 5.723], [4.506, 8.368, 6.422], [0.769, 9.697, 8.059], [0.193, 8.203, 5.96], [7.48, 0.852, 13.016], [6.702, 10.07, 12.458], [7.91, 7.113, 8.123], [4.909, 0.551, 9.01], [0.126, 7.984, 12.467], [7.689, 4.542, 8.693], [4.265, 1.909, 9.724], [3.37, 6.848, 8.255], [2.978, 8.068, 16.596], [7.421, 8.548, 10.432], [10.004, 0.441, 14.744], [0.908, 6.514, 24.208], [0.899, 2.512, 22.64], [0.907, 5.037, 22.824], [4.406, 1.26, 24.22], [9.699, 1.09, 20.428], [6.591, 5.101, 15.511], [2.657, 5.363, 24.64], [0.976, 2.04, 20.582], [9.77, 4.244, 17.083], [6.449, 10.304, 16.606], [6.155, 3.923, 23.114], [6.157, 0.112, 24.647], [0.904, 1.257, 24.22], [7.903, 10.29, 22.826], [8.035, 3.11, 18.9], [2.631, 3.721, 21.079], [2.592, 8.969, 20.998], [6.38, 3.844, 16.994], [2.374, 3.908, 14.518], [4.412, 2.378, 20.527], [7.906, 6.513, 24.211], [4.402, 7.761, 22.633], [0.906, 10.292, 22.819], [7.753, 7.835, 20.283], [2.654, 2.554, 24.595], [7.901, 2.513, 22.635], [3.898, 10.357, 13.15], [1.182, 9.193, 16.831], [6.158, 7.803, 24.588], [7.905, 1.262, 24.219], [4.406, 10.288, 22.832], [2.656, 3.921, 23.119], [9.563, 3.628, 20.996], [4.531, 9.021, 18.545], [2.034, 2.895, 16.29], [7.472, 6.81, 15.77], [6.155, 9.175, 23.116], [9.655, 9.178, 23.105], [4.557, 9.647, 16.742], [2.452, 4.867, 19.424], [10.229, 1.989, 15.125], [4.406, 6.508, 24.215], [2.649, 7.806, 24.586], [9.648, 2.557, 24.596], [7.901, 7.763, 22.626], [1.01, 7.804, 20.404], [6.2, 3.661, 21.021], [9.657, 5.368, 24.638], [4.405, 5.037, 22.825], [4.253, 1.199, 17.458], [9.656, 7.808, 24.576], [4.447, 8.168, 20.356], [4.402, 2.509, 22.635], [2.654, 9.174, 23.111], [4.248, 3.79, 19.082], [7.936, 8.664, 18.56], [2.784, 1.247, 20.38], [6.14, 1.396, 19.797], [9.672, 4.534, 19.18], [9.657, 0.113, 24.636], [6.156, 5.362, 24.639], [9.667, 8.501, 20.926], [0.786, 8.433, 18.504], [8.002, 2.099, 20.62], [2.651, 0.111, 24.639], [5.873, 6.777, 19.985], [7.905, 5.04, 22.823], [0.908, 7.762, 22.622], [6.152, 2.554, 24.59], [9.654, 3.925, 23.119], [1.48, 0.68, 17.892], [8.29, 5.928, 19.512], [6.276, 4.878, 19.148], [9.9, 10.121, 16.163], [2.712, 10.476, 15.854], [3.033, 6.652, 20.034], [2.516, 8.154, 13.449], [3.401, 6.371, 16.402], [0.566, 7.981, 15.246], [6.202, 9.063, 21.027], [8.021, 8.728, 16.523], [2.595, 1.398, 16.89], [6.446, 1.782, 17.666], [4.167, 8.77, 13.38], [2.196, 1.029, 12.228], [5.6, 4.252, 13.942], [2.431, 5.468, 17.403], [4.934, 8.61, 14.886], [9.794, 3.719, 15.495], [5.128, 8.162, 12.001], [8.586, 0.203, 14.023], [5.006, 6.098, 16.781], [3.843, 2.456, 14.581], [0.965, 3.365, 19.085], [3.186, 5.663, 14.814], [0.598, 5.873, 19.788]]}, "structure_after_r2SCAN": {"cell_angstrom": [10.5, 10.5, 30.0], "elements": "O Si O O O Si Si Si Si O O Si O O Si O O Si O O O Si O O O O O Si Si Si O O O O O Si O Si O Si O O O Si Si O O O Si Si O O Si O Si O O O O O O Si O O Si O O O O O O Si Hf O O Hf O Hf O Hf O O Hf O Hf O O O O O Hf Hf Hf O O Hf O O O Hf O Hf O Hf O O O O Hf Hf Hf Hf O Hf O O O Hf O O O O O Hf O Hf O O O O Hf O O O O Hf O O O O O Hf O O Y O O O O V O O Y V Y V Y O O O V O O O O O O O", "tags": "000101101000011110101101111000110100010111000001100111101000011001010111222211211122221111112221221122221111221112222112212122111112211121222211111111111111111111111111", "positions_angstrom": [[9.705, 2.914, 5.435], [5.353, 4.503, 6.846], [2.316, 9.972, 5.96], [6.247, 3.478, 10.593], [0.91, 6.389, 7.776], [5.377, 2.593, 13.646], [6.173, 9.107, 11.156], [0.956, 6.766, 6.176], [0.3, 6.789, 11.163], [6.154, 0.969, 8.041], [7.594, 1.298, 5.873], [10.492, 2.656, 8.586], [0.578, 3.699, 7.49], [9.352, 6.592, 10.41], [4.746, 2.968, 10.851], [1.43, 7.302, 10.107], [1.951, 10.235, 10.537], [9.18, 1.547, 6.212], [5.376, 10.023, 10.123], [6.654, 5.392, 6.467], [8.188, 1.521, 11.782], [0.951, 8.285, 13.599], [1.204, 1.643, 8.963], [0.763, 9.961, 13.754], [0.662, 4.271, 14.514], [4.752, 2.087, 12.207], [8.487, 3.964, 14.46], [7.882, 5.614, 7.472], [3.874, 9.891, 6.496], [2.011, 6.292, 8.961], [1.074, 5.506, 11.873], [6.627, 6.13, 10.253], [5.508, 2.968, 6.329], [2.252, 3.341, 12.511], [10.183, 0.298, 5.862], [0.75, 9.684, 6.425], [4.953, 0.424, 5.794], [7.907, 7.076, 9.801], [9.308, 1.839, 7.81], [2.238, 4.488, 11.302], [9.878, 0.265, 10.115], [3.88, 4.332, 11.04], [0.666, 5.363, 5.353], [6.073, 1.426, 6.476], [3.725, 6.947, 6.659], [9.153, 5.271, 6.628], [5.13, 4.514, 8.467], [1.969, 4.805, 9.668], [9.651, 1.609, 11.048], [10.303, 4.247, 6.169], [4.221, 5.457, 6.201], [9.811, 2.945, 10.056], [0.867, 0.096, 9.413], [0.251, 1.626, 12.19], [6.353, 4.692, 9.561], [3.804, 10.355, 8.061], [6.635, 1.596, 13.972], [2.442, 7.147, 5.723], [4.506, 8.368, 6.422], [0.769, 9.697, 8.059], [0.193, 8.203, 5.96], [7.542, 0.665, 12.985], [6.628, 9.997, 12.405], [7.91, 7.113, 8.123], [4.909, 0.551, 9.01], [0.016, 7.836, 12.365], [7.689, 4.542, 8.693], [4.258, 1.878, 9.743], [3.37, 6.848, 8.255], [2.985, 7.577, 16.506], [7.472, 8.494, 10.427], [10.007, 0.119, 14.64], [1.185, 5.739, 23.836], [1.177, 1.737, 22.268], [1.185, 4.262, 22.452], [4.683, 0.485, 23.848], [9.875, 0.344, 20.012], [6.826, 4.944, 15.214], [2.935, 4.588, 24.268], [1.126, 1.297, 20.172], [9.844, 3.923, 16.812], [6.41, 10.014, 16.353], [6.433, 3.148, 22.742], [6.435, -0.663, 24.274], [1.182, 0.482, 23.848], [8.181, 9.516, 22.454], [8.237, 2.491, 18.547], [3.006, 3.083, 20.651], [2.854, 8.157, 20.623], [6.681, 3.65, 16.689], [2.571, 3.701, 14.64], [4.632, 1.635, 20.169], [8.184, 5.738, 23.838], [4.68, 6.986, 22.26], [1.183, 9.517, 22.446], [8.046, 7.206, 19.947], [2.932, 1.779, 24.222], [8.178, 1.738, 22.262], [3.881, 10.194, 13.164], [1.154, 8.681, 16.7], [6.436, 7.028, 24.216], [8.182, 0.487, 23.846], [4.684, 9.513, 22.459], [2.933, 3.147, 22.746], [9.891, 2.839, 20.614], [4.793, 8.434, 18.283], [1.918, 2.162, 15.933], [7.669, 6.663, 15.276], [6.433, 8.4, 22.744], [9.932, 8.403, 22.732], [4.587, 9.241, 16.594], [2.8, 4.112, 18.958], [10.053, 1.681, 14.976], [4.684, 5.733, 23.843], [2.927, 7.031, 24.213], [9.926, 1.783, 24.224], [8.179, 6.988, 22.253], [1.25, 7.036, 20.076], [6.465, 2.907, 20.669], [9.934, 4.593, 24.266], [4.682, 4.262, 22.453], [4.176, 0.702, 17.338], [9.934, 7.034, 24.203], [4.728, 7.447, 20.017], [4.68, 1.734, 22.263], [2.932, 8.399, 22.738], [4.632, 3.002, 18.614], [8.169, 8.028, 18.212], [2.979, 0.552, 20.08], [6.347, 0.722, 19.362], [9.95, 3.875, 18.876], [9.934, -0.661, 24.264], [6.434, 4.587, 24.266], [9.956, 7.812, 20.599], [0.838, 7.682, 18.242], [8.182, 1.374, 20.203], [2.929, -0.664, 24.267], [6.209, 6.124, 19.701], [8.183, 4.266, 22.451], [1.186, 6.988, 22.25], [6.43, 1.779, 24.217], [9.931, 3.15, 22.747], [1.398, 0.049, 17.841], [8.631, 5.277, 19.297], [6.605, 4.255, 18.92], [9.943, 9.763, 16.022], [2.664, 9.976, 15.767], [3.438, 5.918, 19.37], [2.49, 7.965, 13.165], [3.608, 6.011, 16.09], [0.613, 7.65, 15.022], [6.473, 8.395, 20.667], [8.03, 8.491, 16.226], [2.496, 0.845, 16.831], [6.353, 1.54, 17.286], [4.132, 8.583, 13.227], [2.239, 0.945, 12.212], [5.824, 4.13, 13.675], [2.832, 4.575, 16.733], [4.866, 8.262, 14.716], [9.875, 3.442, 15.21], [5.121, 8.056, 11.847], [8.598, -0.17, 13.903], [5.237, 5.912, 16.393], [4.142, 2.399, 14.662], [1.262, 2.648, 18.652], [3.371, 5.545, 14.456], [0.98, 5.102, 19.456]]}, "run_times": ["melt and quench of 2 cells with the learned potential PET-MAD, 64 runs (168 atoms): 2,280 to 5,525 s each on 4 vCPUs (AMD EPYC, Intel Xeon).", "r²SCAN relaxation, 128 runs (168 atoms): 89 to 735 s each on 16 vCPUs (AMD EPYC, Intel Xeon).", "HSE06 single point, 4 runs (168 atoms): 454 to 712 s each on 16 vCPUs (AMD EPYC)."]}